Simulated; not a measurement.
{"material": "amorphous Sc₀.₇Zn₀.₃O₁.₃₅ on monolayer WS₂", "family": "amorphous insulators on monolayer channels", "design": {"channel": "WS2", "host": "Sc", "guest": "Zn", "share": 0.3, "nitrogen": 0}, "what": "one periodic stack of amorphous Sc₀.₇Zn₀.₃O₁.₃₅ and monolayer WS₂, with two interfaces", "formula": "Sc38W12Zn16H8O77S24", "method": "A stack is periodic, with one perfect trigonal prismatic sheet of 12 formula units between the two faces of a film of the insulator. The film was melted and quenched alone by the learned potential PET-MAD, with every mass set to 25 u, and four hydrogens on each face, which extra anions balance (two H₂O in an oxide). Restraints kept it within 21 Å, the anions apart, and each hydrogen on an anion near its face. That potential, with D3's dispersion, laid the sheet on the film and set the stack's height. Then r²SCAN+rVV10 relaxed its atoms for up to about eight steps at Γ, and r²SCAN at one other k-point lined up the sheet and the film's middle by the potentials at their atoms. The insulator's edges are medians over 6 cells of the glass alone, which PET-MAD quenched and r²SCAN relaxed. They are from PBE0 with 1/ε∞ of exact exchange, in one snapshot of PET-MAD's zero-point and 300 K vibrations. The sheet is cut from the 2H crystal, as r²SCAN+rVV10 relaxes that. Its edges are the free sheet's in HSE06, each moved as spin–orbit coupling moves r²SCAN's. The code is our DFT code, but for the crystal, the spin–orbit shifts and the glass's ε∞, which are VASP's.", "check_against_measurements": {"summary": "This method failed its check, against 20 barriers for holes by photoemission on MoS₂ and WS₂ of one or more layers. A change of insulator was 1.31 eV off (root mean square), where 0.5 was allowed and predicting no change gives 1.28. The values were 1.0 eV off, and the worst, one each of TiO₂ and ZnO, 2.5 eV. Three changes of channel on silica were 0.95 eV off, against 0.57. Six conduction edges by internal photoemission were from 0.4 eV too low to 1.4 eV too high. These figures are from before hydrogen was tethered to the anions in the melt. The channel's gap, which the barrier for electrons subtracts, is unchecked, as are the density, the permittivity and the bonds.", "properties": {}}, "caveats": ["The barriers rest on the dipoles of the film's faces, which the potential and the assumed amount of hydrogen set, and the standard errors leave that out. The potential feels no long-range field, and nothing keeps a film unpolarised. So a stack's barriers are for the film's middle, between faces whose own can differ by 2 eV. An insulator that is grown on a sheet may meet it quite differently, and its screening of the sheet's gap isn't included.", "A stack has a gap if r²SCAN gives it over 0.3 eV at its one k-point. The others are averaged in, and the mean is unsound if they are the majority.", "By our own rule, a cell is partly crystallised if its cations' strongest Bragg peak is over half a perfect crystal's. Glassy ones have 0.15 to 0.4 of it, and some lie between.", "The hybrid's gaps of these glasses can miss those of real films by about 2 eV either way. Silica's is 9.9 eV against a measured 8.9 (Afanas'ev and Stesmans, 2000).", "The quick quench leaves defects in some films, such as molecules of water, or silicon with under four anions."], "this_stack": {"electron_barrier_ev": 2.158, "hole_barrier_ev": 0.976, "r2scan_gap_at_one_k_point_ev": 2.016}, "mean_of_all_stacks": {"electron_barrier_ev": 2.009, "hole_barrier_ev": 1.124, "percent_with_a_gap": 100.0}, "partly_crystallised": false, "strongest_bragg_peak_of_the_cations": 0.288, "closest_pair_across_without_hydrogen": {"atoms": "S–O", "angstrom": 2.96}, "hydrogens_on_no_anion": 0, "quench_ps": 15.0, "structure_from_learned_potential": {"lattice_angstrom": [[10.97, 0.0, 0.0], [-5.485, 9.5, 0.0], [0.0, 0.0, 24.327]], "sites_fractional": [["W", 0.1426, 0.6744, 0.061], ["S", 0.8084, 0.3418, 0.9961], ["S", 0.8092, 0.341, 0.1246], ["W", 0.3092, 0.0081, 0.0614], ["S", 0.9763, 0.6752, 0.997], ["S", 0.9757, 0.6745, 0.1254], ["W", 0.1431, 0.1755, 0.0605], ["S", 0.8105, 0.8408, 0.9963], ["S", 0.808, 0.8414, 0.1251], ["W", 0.3069, 0.5052, 0.0599], ["S", 0.976, 0.1741, 0.9959], ["S", 0.9734, 0.1744, 0.1225], ["W", 0.4759, 0.8431, 0.06], ["S", 0.1422, 0.5086, 0.9958], ["S", 0.1423, 0.5069, 0.1246], ["W", 0.4756, 0.3409, 0.0607], ["S", 0.1411, 0.0078, 0.9978], ["S", 0.1421, 0.0089, 0.1252], ["W", 0.6442, 0.6746, 0.0601], ["S", 0.3093, 0.3399, 0.9959], ["S", 0.3089, 0.3414, 0.125], ["W", 0.8073, 0.0061, 0.0599], ["S", 0.4757, 0.6741, 0.9965], ["S", 0.4748, 0.6744, 0.122], ["W", 0.642, 0.1741, 0.0604], ["S", 0.3085, 0.8414, 0.9967], ["S", 0.3099, 0.8415, 0.125], ["W", 0.8092, 0.508, 0.0608], ["S", 0.4747, 0.1736, 0.9965], ["S", 0.476, 0.1747, 0.1253], ["W", 0.9751, 0.8409, 0.0614], ["S", 0.6433, 0.5077, 0.9963], ["S", 0.6425, 0.5085, 0.1249], ["W", 0.9755, 0.3423, 0.0597], ["S", 0.6423, 0.0084, 0.9955], ["S", 0.6416, 0.0072, 0.1244], ["O", 0.8991, 0.9949, 0.5802], ["Sc", 0.9958, 0.4846, 0.5727], ["Zn", 0.7854, 0.9469, 0.7481], ["Zn", 0.0191, 0.8263, 0.8694], ["O", 0.6646, 0.6998, 0.6593], ["O", 0.2659, 0.6109, 0.4228], ["Sc", 0.6105, 0.8595, 0.2826], ["O", 0.202, 0.8271, 0.4181], ["Sc", 0.612, 0.5726, 0.5164], ["O", 0.757, 0.5399, 0.7127], ["Sc", 0.1183, 0.9653, 0.4019], ["Sc", 0.057, 0.0062, 0.6369], ["O", 0.5358, 0.4367, 0.8597], ["O", 0.2979, 0.4858, 0.6336], ["O", 0.2894, 0.0033, 0.2463], ["Zn", 0.9944, 0.1615, 0.4307], ["O", 0.1255, 0.0999, 0.3342], ["O", 0.8581, 0.3852, 0.7924], ["Zn", 0.6491, 0.9683, 0.8411], ["O", 0.3498, 0.8361, 0.5309], ["Sc", 0.7803, 0.618, 0.6281], ["Zn", 0.194, 0.8323, 0.2804], ["Sc", 0.945, 0.1018, 0.3051], ["O", 0.1589, 0.2512, 0.8005], ["Sc", 0.5605, 0.9359, 0.5151], ["O", 0.6934, 0.2937, 0.4087], ["O", 0.6868, 0.7264, 0.4497], ["O", 0.7719, 0.0041, 0.4857], ["O", 0.9762, 0.3447, 0.7073], ["O", 0.1684, 0.928, 0.5929], ["O", 0.9017, 0.3441, 0.505], ["O", 0.9302, 0.9601, 0.4181], ["O", 0.8289, 0.1099, 0.8022], ["O", 0.6323, 0.8117, 0.8832], ["Sc", 0.383, 0.6854, 0.7825], ["Zn", 0.4839, 0.4927, 0.2777], ["O", 0.2608, 0.1581, 0.4348], ["O", 0.2118, 0.94, 0.8868], ["O", 0.7183, 0.9972, 0.6716], ["O", 0.1448, 0.3312, 0.3979], ["Sc", 0.5222, 0.9341, 0.701], ["O", 0.979, 0.0579, 0.7067], ["Sc", 0.2146, 0.1246, 0.5179], ["O", 0.5715, 0.4711, 0.5907], ["Sc", 0.5249, 0.5914, 0.3962], ["Sc", 0.3695, 0.3579, 0.7996], ["O", 0.5385, 0.6689, 0.2418], ["O", 0.1916, 0.5071, 0.7763], ["Sc", 0.8073, 0.3839, 0.712], ["Sc", 0.2083, 0.705, 0.4805], ["Zn", 0.6328, 0.3986, 0.3411], ["Sc", 0.3992, 0.8668, 0.3738], ["O", 0.8106, 0.4418, 0.6145], ["Sc", 0.3956, 0.3615, 0.6348], ["O", 0.0794, 0.6664, 0.7245], ["O", 0.0258, 0.8061, 0.3321], ["O", 0.0103, 0.339, 0.2994], ["O", 0.2155, 0.694, 0.318], ["O", 0.5391, 0.9429, 0.4337], ["Sc", 0.6734, 0.6622, 0.8504], ["Zn", 0.3762, 0.0172, 0.5796], ["O", 0.0661, 0.8874, 0.7931], ["O", 0.3497, 0.1624, 0.792], ["Sc", 0.1831, 0.5045, 0.3505], ["O", 0.6646, 0.4223, 0.4977], ["O", 0.2018, 0.5379, 0.5348], ["Sc", 0.8208, 0.2932, 0.3487], ["O", 0.765, 0.7509, 0.7751], ["O", 0.8171, 0.7123, 0.5509], ["Zn", 0.836, 0.7523, 0.327], ["O", 0.3961, 0.8984, 0.6336], ["O", 0.4823, 0.576, 0.7942], ["O", 0.5515, 0.0758, 0.8477], ["Sc", 0.1993, 0.8355, 0.6714], ["O", 0.0702, 0.9319, 0.4921], ["O", 0.37, 0.7082, 0.6996], ["Sc", 0.8632, 0.884, 0.4999], ["O", 0.2159, 0.2043, 0.597], ["O", 0.327, 0.7814, 0.8424], ["Zn", 0.2208, 0.1287, 0.2561], ["O", 0.5533, 0.7764, 0.5627], ["O", 0.8422, 0.1318, 0.3739], ["Zn", 0.0618, 0.6756, 0.3711], ["O", 0.6765, 0.2833, 0.2957], ["Zn", 0.6966, 0.2078, 0.8029], ["O", 0.0713, 0.1565, 0.2354], ["Sc", 0.7162, 0.9236, 0.4044], ["O", 0.9615, 0.4826, 0.3864], ["Sc", 0.4714, 0.1189, 0.2924], ["O", 0.5407, 0.7739, 0.3599], ["Zn", 0.7098, 0.8643, 0.6152], ["O", 0.8418, 0.6928, 0.8841], ["Sc", 0.8388, 0.4441, 0.4595], ["O", 0.4925, 0.3753, 0.3953], ["Sc", 0.6069, 0.5975, 0.7271], ["O", 0.576, 0.8669, 0.7701], ["Sc", 0.1301, 0.0747, 0.7622], ["O", 0.4423, 0.3744, 0.7171], ["O", 0.4052, 0.0722, 0.3691], ["O", 0.2161, 0.0468, 0.6924], ["Sc", 0.6183, 0.298, 0.5704], ["O", 0.4293, 0.4981, 0.4741], ["O", 0.0936, 0.2323, 0.5044], ["O", 0.4208, 0.1569, 0.5193], ["O", 0.4711, 0.2117, 0.6308], ["Sc", 0.8588, 0.1631, 0.5419], ["O", 0.4917, 0.9459, 0.2975], ["Zn", 0.0311, 0.7833, 0.5472], ["Sc", 0.4309, 0.1632, 0.7131], ["O", 0.3667, 0.9539, 0.7393], ["Sc", 0.0064, 0.3152, 0.7873], ["O", 0.0045, 0.6204, 0.508], ["O", 0.9709, 0.2935, 0.6038], ["O", 0.656, 0.1234, 0.5559], ["O", 0.7948, 0.8993, 0.3185], ["O", 0.6621, 0.5856, 0.3316], ["Zn", 0.1591, 0.3449, 0.5837], ["Sc", 0.2921, 0.2809, 0.3631], ["O", 0.7723, 0.0576, 0.2511], ["Sc", 0.9363, 0.7226, 0.7435], ["O", 0.6318, 0.195, 0.7221], ["Sc", 0.1634, 0.5427, 0.6972], ["O", 0.9653, 0.7926, 0.6647], ["O", 0.143, 0.6411, 0.6235], ["Sc", 0.3511, 0.6947, 0.5986], ["O", 0.4056, 0.2892, 0.285], ["Sc", 0.3546, 0.9832, 0.8218], ["Sc", 0.4857, 0.2127, 0.4372], ["Zn", 0.8996, 0.1658, 0.6681], ["Sc", 0.2304, 0.4376, 0.4709], ["O", 0.3554, 0.4878, 0.3368], ["H", 0.5138, 0.6605, 0.2031], ["H", 0.7583, 0.1184, 0.2267], ["H", 0.0171, 0.3563, 0.2604], ["H", 0.0407, 0.1526, 0.198], ["H", 0.5599, 0.3807, 0.8822], ["H", 0.5791, 0.7958, 0.9165], ["H", 0.2417, 0.7201, 0.8617], ["H", 0.2406, 0.9314, 0.9233]]}, "structure_after_r2scan": {"lattice_angstrom": [[10.97, 0.0, 0.0], [-5.485, 9.5, 0.0], [0.0, 0.0, 24.327]], "sites_fractional": [["W", 0.0902, 0.6542, 0.0616], ["S", 0.7567, 0.3219, 0.9959], ["S", 0.7573, 0.3213, 0.1252], ["W", 0.2575, 0.9885, 0.0611], ["S", 0.9249, 0.6551, 0.9968], ["S", 0.9236, 0.6543, 0.1262], ["W", 0.0907, 0.1551, 0.0604], ["S", 0.7592, 0.822, 0.9962], ["S", 0.7568, 0.8217, 0.1256], ["W", 0.2561, 0.487, 0.0599], ["S", 0.9234, 0.1545, 0.9957], ["S", 0.9225, 0.1549, 0.1241], ["W", 0.4244, 0.8225, 0.0605], ["S", 0.0899, 0.4888, 0.9959], ["S", 0.0904, 0.4866, 0.1253], ["W", 0.4244, 0.3221, 0.0602], ["S", 0.0891, 0.9871, 0.9968], ["S", 0.091, 0.9883, 0.1253], ["W", 0.5919, 0.6556, 0.0603], ["S", 0.2571, 0.3209, 0.9954], ["S", 0.2582, 0.3221, 0.1247], ["W", 0.7564, 0.9873, 0.0604], ["S", 0.4239, 0.6549, 0.996], ["S", 0.4226, 0.6541, 0.1235], ["W", 0.5906, 0.1549, 0.0606], ["S", 0.2564, 0.8201, 0.9971], ["S", 0.2579, 0.8219, 0.1257], ["W", 0.7577, 0.4885, 0.0609], ["S", 0.4241, 0.1548, 0.996], ["S", 0.4244, 0.1561, 0.1252], ["W", 0.9234, 0.8208, 0.0613], ["S", 0.5922, 0.4892, 0.9959], ["S", 0.5904, 0.4884, 0.1251], ["W", 0.9235, 0.3219, 0.0602], ["S", 0.5905, 0.9885, 0.9957], ["S", 0.5905, 0.9882, 0.1253], ["O", 0.9149, 0.9983, 0.5798], ["Sc", 0.0114, 0.4896, 0.573], ["Zn", 0.8004, 0.9525, 0.748], ["Zn", 0.0279, 0.8496, 0.8696], ["O", 0.6781, 0.7032, 0.6595], ["O", 0.2811, 0.6147, 0.4229], ["Sc", 0.6223, 0.862, 0.2829], ["O", 0.2179, 0.8313, 0.4182], ["Sc", 0.6283, 0.5733, 0.5153], ["O", 0.7714, 0.5452, 0.7126], ["Sc", 0.1323, 0.9687, 0.4027], ["Sc", 0.0726, 0.0122, 0.6369], ["O", 0.5646, 0.4491, 0.8543], ["O", 0.3127, 0.4924, 0.6347], ["O", 0.2995, 0.0051, 0.246], ["Zn", 0.0092, 0.1658, 0.4306], ["O", 0.1393, 0.1047, 0.3337], ["O", 0.8733, 0.3922, 0.7927], ["Zn", 0.6666, 0.975, 0.8414], ["O", 0.3655, 0.8422, 0.5315], ["Sc", 0.7943, 0.6222, 0.628], ["Zn", 0.2071, 0.8365, 0.2818], ["Sc", 0.9573, 0.1037, 0.3052], ["O", 0.1738, 0.2585, 0.7998], ["Sc", 0.5768, 0.943, 0.5157], ["O", 0.709, 0.3012, 0.4073], ["O", 0.7016, 0.7308, 0.4491], ["O", 0.787, 0.0086, 0.4859], ["O", 0.9903, 0.3498, 0.708], ["O", 0.1822, 0.9342, 0.592], ["O", 0.9221, 0.349, 0.5043], ["O", 0.9441, 0.9648, 0.4173], ["O", 0.845, 0.1143, 0.8038], ["O", 0.614, 0.8071, 0.8859], ["Sc", 0.3945, 0.6946, 0.7824], ["Zn", 0.4981, 0.4968, 0.278], ["O", 0.2766, 0.1623, 0.435], ["O", 0.2232, 0.9587, 0.8865], ["O", 0.7345, 0.0029, 0.6722], ["O", 0.16, 0.3354, 0.3981], ["Sc", 0.5382, 0.9423, 0.7014], ["O", 0.9942, 0.0634, 0.7068], ["Sc", 0.2292, 0.1277, 0.5182], ["O", 0.5872, 0.4757, 0.5899], ["Sc", 0.5383, 0.5954, 0.3959], ["Sc", 0.3847, 0.3655, 0.7989], ["O", 0.5482, 0.6714, 0.2402], ["O", 0.2045, 0.5148, 0.7766], ["Sc", 0.8217, 0.3888, 0.712], ["Sc", 0.2243, 0.7097, 0.481], ["Zn", 0.6481, 0.4017, 0.3409], ["Sc", 0.4138, 0.8709, 0.3743], ["O", 0.8261, 0.4467, 0.6149], ["Sc", 0.4119, 0.3679, 0.6348], ["O", 0.0938, 0.6725, 0.7246], ["O", 0.0401, 0.8094, 0.3327], ["O", 0.0244, 0.3397, 0.2994], ["O", 0.229, 0.6977, 0.3183], ["O", 0.5541, 0.9474, 0.4341], ["Sc", 0.6795, 0.6744, 0.8507], ["Zn", 0.3893, 0.0204, 0.5792], ["O", 0.0767, 0.8921, 0.7933], ["O", 0.3632, 0.1689, 0.7922], ["Sc", 0.1968, 0.5078, 0.3508], ["O", 0.6802, 0.4231, 0.4974], ["O", 0.2185, 0.5437, 0.5353], ["Sc", 0.8356, 0.2971, 0.3484], ["O", 0.7786, 0.7556, 0.7759], ["O", 0.8314, 0.7152, 0.5504], ["Zn", 0.8502, 0.7555, 0.3263], ["O", 0.4104, 0.9052, 0.6345], ["O", 0.4928, 0.5841, 0.7942], ["O", 0.5673, 0.083, 0.8485], ["Sc", 0.2128, 0.8397, 0.6718], ["O", 0.0845, 0.935, 0.4912], ["O", 0.3828, 0.7155, 0.6997], ["Sc", 0.8776, 0.8876, 0.4995], ["O", 0.2317, 0.2103, 0.5974], ["O", 0.3391, 0.7879, 0.8456], ["Zn", 0.232, 0.1315, 0.2572], ["O", 0.5688, 0.7846, 0.5637], ["O", 0.8561, 0.1349, 0.3736], ["Zn", 0.0766, 0.6787, 0.3717], ["O", 0.69, 0.2847, 0.2948], ["Zn", 0.7124, 0.2127, 0.8026], ["O", 0.0819, 0.1578, 0.2335], ["Sc", 0.73, 0.9274, 0.4049], ["O", 0.9793, 0.4852, 0.3864], ["Sc", 0.4838, 0.1221, 0.2924], ["O", 0.5553, 0.7786, 0.3598], ["Zn", 0.7261, 0.8697, 0.6158], ["O", 0.8495, 0.7323, 0.8908], ["Sc", 0.8565, 0.4479, 0.4595], ["O", 0.5081, 0.3804, 0.3947], ["Sc", 0.6211, 0.6035, 0.7278], ["O", 0.5911, 0.8728, 0.7704], ["Sc", 0.1448, 0.081, 0.7623], ["O", 0.4573, 0.3805, 0.7175], ["O", 0.4206, 0.0777, 0.3692], ["O", 0.2308, 0.0505, 0.6928], ["Sc", 0.6333, 0.3015, 0.5711], ["O", 0.4443, 0.5018, 0.4733], ["O", 0.1082, 0.235, 0.5046], ["O", 0.436, 0.1621, 0.5196], ["O", 0.4857, 0.2179, 0.6314], ["Sc", 0.8778, 0.1682, 0.5419], ["O", 0.5039, 0.9488, 0.2974], ["Zn", 0.0444, 0.7875, 0.5469], ["Sc", 0.445, 0.1687, 0.7134], ["O", 0.3823, 0.9599, 0.7412], ["Sc", 0.0221, 0.3234, 0.788], ["O", 0.0195, 0.6244, 0.508], ["O", 0.9874, 0.2996, 0.6043], ["O", 0.6748, 0.132, 0.5558], ["O", 0.8089, 0.9017, 0.3171], ["O", 0.6752, 0.5884, 0.3297], ["Zn", 0.1759, 0.3514, 0.5843], ["Sc", 0.3066, 0.2848, 0.3633], ["O", 0.7819, 0.0621, 0.2519], ["Sc", 0.9498, 0.7272, 0.7428], ["O", 0.6466, 0.1989, 0.7224], ["Sc", 0.1787, 0.5472, 0.6968], ["O", 0.9799, 0.7976, 0.6642], ["O", 0.1578, 0.646, 0.6237], ["Sc", 0.3672, 0.7013, 0.5993], ["O", 0.418, 0.2919, 0.2844], ["Sc", 0.3701, 0.9928, 0.8229], ["Sc", 0.5011, 0.2183, 0.4374], ["Zn", 0.9148, 0.1719, 0.6684], ["Sc", 0.2447, 0.4417, 0.4713], ["O", 0.3697, 0.492, 0.3365], ["H", 0.499, 0.657, 0.2057], ["H", 0.7596, 0.1307, 0.2378], ["H", 0.0337, 0.3571, 0.2603], ["H", 0.0399, 0.1338, 0.1977], ["H", 0.5974, 0.393, 0.8725], ["H", 0.5164, 0.7761, 0.8939], ["H", 0.2444, 0.7246, 0.858], ["H", 0.253, 0.954, 0.9232]]}, "definitions": "The barrier for holes is the channel's valence edge less the insulator's, and that for electrons is the insulator's conduction edge less the channel's. By our own rule, the glass's valence edge passes over one filled level for every 20 anions, which in oxides usually puts it 0.2 to 0.7 eV under the highest, and with nitrogen can put it further. Its conduction edge passes over up to as many empty levels that are spread over fewer than ten atoms.", "run_times": ["r²SCAN and HSE06 on the channel in our DFT code, 2 runs (3 to 12 atoms): 22 to 28 s each on 16 vCPUs (AMD EPYC, Intel Xeon).", "melt, quench and vibrations of the glass with PET-MAD, 6 runs (115 atoms): 2,001 to 2,467 s each on 4 vCPUs (AMD EPYC).", "r²SCAN relaxation of the glass in our DFT code, 6 runs (115 atoms): 135 to 514 s each on 16 vCPUs (AMD EPYC, Intel Xeon).", "levels of the glass in our DFT code, once with HSE06 and twice with dielectric-dependent PBE0, 6 runs (115 atoms): 299 to 653 s each on 16 vCPUs (AMD EPYC, Intel Xeon).", "melt and quench of the film with PET-MAD, 16 runs (139 atoms): 829 to 2,137 s each on 4 vCPUs (AMD EPYC, Intel Xeon).", "relaxation of the sheet on the film with PET-MAD and D3, 16 runs (175 atoms): 298 to 746 s each on 4 vCPUs (AMD EPYC, Intel Xeon).", "r²SCAN+rVV10 relaxation of the stack in our DFT code, 16 runs (175 atoms): 51 to 235 s each on 16 vCPUs (AMD EPYC, Intel Xeon)."]}